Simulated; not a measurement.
{"formula": "La", "space_group": "P6_3/mmc", "property": "relaxed structure and ground state", "method": {"name": "PBEsol", "program": "dft", "in_general": "The crystal is relaxed with density functional theory in a plane-wave PAW code, using PBEsol, a GGA functional, with spin. DFT starts from a learned potential's guess (PET-MAD or PET-OMat) where that lies near the starting structure, and from the starting structure too where the guess goes far. A few collinear magnetic orders are tried wherever a moment survives, and the relaxation keeps the starting symmetry unless such an order lowers it. All this is at 0 K, for perfectly ordered crystals, without zero-point energy, spin–orbit coupling, a Hubbard U or long-range dispersion forces."}, "notes": ["Formation energy: 0.000 eV per atom, from double hcp La (space group P6_3/mmc)."], "values": {"volume_Å3_per_atom": 33.94, "density_g_per_cm3": 6.8, "formation_energy_eV_per_atom": 0.0, "band_gap_eV": 0.0, "magnetic_order": "none"}, "structure": {"cell": {"a": 3.658, "c": 11.718}, "sites": [["La", "2a", 0, 0, 0], ["La", "2c", "1/3", "2/3", 0.25]], "relaxed_in": "PBEsol", "starting_structure": "a measured one from the Crystallography Open Database", "before_relaxation": {"space_group": "P6_3/mmc", "cell": {"a": 3.77, "c": 12.159}, "sites": [["La", "2a", 0, 0, 0], ["La", "2c", "1/3", "2/3", 0.25]]}}, "measured": ["Measured at an unlisted temperature: a = 3.770 Å and c = 12.159 Å (Wyckoff, Crystal Structures, volume 1, 1963; COD 9008525). The relaxed volume is 9.3% smaller."], "notes_on_the_results": {"notes": ["Relaxed La: space group P6_3/mmc, 4 atoms in the primitive cell, 33.94 Å³ per atom, 6.80 g/cm³", "Neighbours: La1 has 12 La (6 at 3.61 and 6 at 3.66 Å) [cuboctahedron]. La2 has 12 La (6 at 3.61 and 6 at 3.66 Å) [anticuboctahedron].", "Magnetism: no moments. No lower state came from starting with parallel or opposed spins.", "Band gap (PBEsol): none, so it is a metal. The density of states at the Fermi level, averaged over about 0.1 eV, is 1.56 per eV per atom."]}, "run_times": {"this_calculation": ["PBEsol single point, 6 runs: from 1 s (4 atoms, 300 k-points, light settings) to 19 s (8 atoms, 150 k-points, spin-polarised, light settings) on 4 vCPUs (AMD EPYC), summing to 45 s.", "PBEsol relaxation, 2 runs (4 atoms): 9 s (400 k-points, 5 steps) and 20 s (1,944 k-points, 4 steps) on 4 vCPUs (AMD EPYC).", "PBEsol single point with band energies (4 atoms, 484 k-points, bands at 148 k-points): 6 s on 4 vCPUs (AMD EPYC).", "Together these used 5.3 vCPU-minutes."]}}